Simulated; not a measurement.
{"formula": "Zr4IrC2", "space_group": "Cmcm", "property": "relaxed structure and formation energy", "method": {"name": "r²SCAN", "program": "dft", "known_error": "On alloys and other crystals with few anions or none in our tests, it missed measured formation enthalpies by 0.05 eV per atom and volumes by 1.5% on average. Its competing phases and elements may have used any of our builds. Put on one zero, their energies agreed within 0.13 meV per atom in nine of ten, but about one magnetic run in fifty ended in another state."}, "notes": ["A learned potential took the relaxation's first steps, and DFT finished it. No distortion of lower symmetry was looked for, except any that an order of spins or orbitals brings, so the crystal may be unstable against one.", "The values with spin–orbit coupling rest on a further run, with no atom moved. All the others leave it out.", "The hull is built from a list of measured and predicted phases of these elements, in the same method. Most of those were relaxed by a learned potential and then loosely by DFT, which in a few left the potential's cell as it was.", "In our tests the cohesive energies of 22 transition metals missed by 0.4 eV per atom on average, and a compound carries its elements' errors in proportion.", "The states at the Fermi level are averaged over about 0.1 eV.", "A label such as Zr1 counts that element's sites, in the structure's order.", "The formation energy is relative to ω-Zr (lower in r²SCAN than its usual form), fcc Ir and graphite.", "Our list of phases has no other structure of this formula, so none was compared."], "structure": {"cell": {"a": 3.375, "b": 11.258, "c": 12.02}, "sites": [["Zr", "4a", 0, 0, 0], ["Zr", "4c", 0, 0.4316, 0.25], ["Zr", "8f", 0, 0.2697, 0.6081], ["Ir", "4c", 0, 0.1101, 0.25], ["C", "8f", 0, 0.3656, 0.0596]], "relaxed_in": "r²SCAN", "before_relaxation": {"source": "a calculated one from the Alexandria database", "space_group": "Cmcm", "cell": {"a": 3.392, "b": 11.281, "c": 12.071}, "sites": [["Zr", "4a", 0, 0, 0], ["Zr", "4c", 0, 0.4307, 0.25], ["Zr", "8f", 0, 0.27, 0.6075], ["Ir", "4c", 0, 0.1111, 0.25], ["C", "8f", 0, 0.3658, 0.0606]]}}, "values": {"formation_energy_eV_per_atom": -0.874, "energy_above_hull_meV_per_atom": 50, "cohesive_energy_eV_per_atom": 7.32, "band_gap_eV": 0.0, "states_at_fermi_level_per_eV_per_atom": 0.34, "unenhanced_sommerfeld_coefficient_mJ_per_K2_per_mol_of_atoms": 0.81, "density_g_per_cm3": 8.45, "volume_Å3_per_atom": 16.31, "magnetic_order": "none", "formation_energy_with_spin_orbit_eV_per_atom": -0.873, "band_gap_with_spin_orbit_eV": 0.0, "states_at_fermi_level_with_spin_orbit_per_eV_per_atom": 0.35, "dimensions_of_bonding": 3, "is_polar": false, "nearest_neighbours_Å": {"Zr–C": 2.29, "Zr–Ir": 2.62}, "neighbours": {"Zr1": "4 C at 2.38 Å, 2 Ir at 3.25 Å and 12 Zr at 3.30 to 3.53 Å", "Zr2": "2 C at 2.41 Å, 2 Ir at 2.62 Å and 10 Zr (4 at 3.30, 2 at 3.37 and 4 at 3.53 Å)", "Zr3": "3 C (1 at 2.29 and 2 at 2.35 Å), 2 Ir at 2.75 Å and 10 Zr at 3.13 to 3.41 Å", "Ir": "8 Zr (2 at 2.62, 4 at 2.75 and 2 at 3.25 Å)", "C": "6 Zr at 2.29 to 2.41 Å [CZr₆ octahedron, angles 85 to 95°]"}, "shortest_distances_of_other_pairs_Å": {"Ir–Ir": 3.37}, "lowest_mixture_of_other_formulas": [{"formula": "Zr6C5", "space_group": "C2/m", "share_of_atoms": 0.629, "formation_energy_eV_per_atom": -0.975, "structure_is_from": "Alexandria"}, {"formula": "Zr5Ir3", "space_group": "P6_122", "share_of_atoms": 0.343, "formation_energy_eV_per_atom": -0.825, "structure_is_from": "the Materials Project"}, {"formula": "ZrIr", "space_group": "Cmcm", "share_of_atoms": 0.029, "formation_energy_eV_per_atom": -0.972, "structure_is_from": "the Materials Project"}], "energy_above_that_mixture_meV_per_atom": 50}, "notes_on_the_results": {"notes": ["Through its 4 C, Zr1 shares edges with 4 Zr, and corners with 12 Zr (Zr–C–Zr 92 to 177°). Through its 2 C, Zr2 shares corners with 10 Zr (Zr–C–Zr 88 to 170°). Through its 3 C, Zr3 shares edges with 3 Zr, and corners with 9 Zr (Zr–C–Zr 88 to 177°). That count leaves out Ir.", "No lower state came from starting with parallel spins."]}, "run_times": {"relaxation_and_ground_state": ["The learned potential PET-MAD, first guess at the structure, which DFT may not use (14 atoms): 16 s on 4 vCPUs (AMD EPYC).", "r²SCAN single point, 2 runs (14 atoms): 17 s (225 k-points, light settings) and 22 s (48 k-points, spin-polarised) on 4 vCPUs.", "r²SCAN single point, 3 runs (14 atoms): from 9 s (225 k-points, spin-polarised, light settings) to 12 s (450 k-points) on 16 vCPUs (AMD EPYC), summing to 31 s.", "r²SCAN relaxation (14 atoms, 192 k-points, 6 steps): 17 s on 16 vCPUs (AMD EPYC).", "r²SCAN single point with band energies (14 atoms, 192 k-points, bands at 198 k-points): 21 s on 16 vCPUs (AMD EPYC).", "r²SCAN single point with density of states (14 atoms, 96 k-points, 768-point k-mesh for the density of states): 12 s on 16 vCPUs (Intel Xeon).", "r²SCAN+SOC single point with density of states (14 atoms, 96 k-points, 768-point k-mesh for the density of states): 28 s on 16 vCPUs (AMD EPYC).", "Together these used 33 vCPU-minutes."]}}